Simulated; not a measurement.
{"series": "Defects on Ga's site in GaSb, at a charge of +1, as scatterers of heat", "what_changes": "the guest", "about": "These values are gathered from the members' own records, and the series may have further members that aren't given here. A pair of members is compared in the methods that have both. The methods disagree on it if two put it in opposite orders, each by more than any stated margin, and it's otherwise too close to tell if one is within that margin. Signs are counted likewise. A percentage is null where the mean size is within the margin. Agreement between methods doesn't show that they're right.", "quantities": [{"quantity": "the thermal resistivity that 1e20 defects per cm³ add at 300 K, in m K/kW", "methods_and_checks": ["Each value is from VASP's force constants in that method, our T-matrix for one defect, and phono3py's Boltzmann equation, with our own sum over the three lowest branches. HSE06 and PBEsol take part of their force constants from r²SCAN, so the three aren't independent. Scattering by free carriers is left out, and for dopants that give them the measured added resistivity is typically four times r²SCAN's. For other impurities r²SCAN's is typically off by a factor of 1.6, either way. Both missed our pass mark of 1.5. Defects nearly always lower the conductivity, so the tally of signs says little here."]}, {"quantity": "the fall in the conductivity, as a mean over directions, at 300 K with 1e20 defects per cm³, in per cent", "methods_and_checks": ["Each value is from VASP's force constants in that method, our T-matrix for one defect, and phono3py's Boltzmann equation, with our own sum over the three lowest branches. HSE06 and PBEsol take part of their force constants from r²SCAN, so the three aren't independent. Scattering by free carriers is left out, and for dopants that give them the measured added resistivity is typically four times r²SCAN's. For other impurities r²SCAN's is typically off by a factor of 1.6, either way. Both missed our pass mark of 1.5. Defects nearly always lower the conductivity, so the tally of signs says little here."]}, {"quantity": "the guest's mean stiffness against being moved alone, as a change in per cent from that of the atom that it replaces", "methods_and_checks": ["Each value is from VASP's force constants in that method, our T-matrix for one defect, and phono3py's Boltzmann equation, with our own sum over the three lowest branches. HSE06 and PBEsol take part of their force constants from r²SCAN, so the three aren't independent. Scattering by free carriers is left out, and for dopants that give them the measured added resistivity is typically four times r²SCAN's. For other impurities r²SCAN's is typically off by a factor of 1.6, either way. Both missed our pass mark of 1.5."]}]}